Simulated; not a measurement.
{"formula": "Ag2TiGeO5", "space_group": "Cmc2_1", "property": "Bader charges", "method": {"name": "r²SCAN, with Bader's analysis of the density", "program": "our DFT code", "known_error": "In our tests on over 100 crystals, our DFT code's and VASP's mean charges of an element differed by 0.01 e in the median, and by about 0.3 e at most, in perchlorates, where our DFT code's match a calculation with all the electrons."}, "notes": ["Sites are numbered by element in the order of the structure's list, and are given only where an element's atoms differ by 0.05 e or more.", "A Bader charge is not an oxidation state: in a salt it's usually smaller, and in an alloy it also counts how the atoms share the space.", "Our own script averages the atoms' charges, and gives any maximum of the density on a bond between two like atoms of a non-metal or metalloid to those atoms.", "The remaining notes are on the crystal's structure and ground state.", "r²SCAN puts Cu's and Ag's filled d levels too high, so such a compound's gap is typically 0.8 to 1.5 eV too narrow, and can close."], "values": {"mean_charges_e": {"Ag": 0.65, "Ti": 2.3, "Ge": 2.48, "O": -1.22}, "charges_of_unlike_sites_e": {"O1": -1.28, "O2": -1.18, "O3": -1.26, "O4": -1.17, "O5": -1.18}, "mean_basin_volumes_Å3": {"Ag": 18.1, "Ti": 7.0, "Ge": 6.9, "O": 12.5}}, "structure": {"cell": {"a": 3.026, "b": 11.928, "c": 12.451}, "sites": [["Ag", "4a", 0, 0.1108, 0], ["Ag", "4a", 0, 0.174, 0.431], ["Ti", "4a", 0, 0.2313, 0.6923], ["Ge", "4a", 0, 0.4795, 0.2738], ["O", "4a", 0, 0.0478, 0.6963], ["O", "4a", 0, 0.2707, 0.094], ["O", "4a", 0, 0.3169, 0.2937], ["O", "4a", 0, 0.3722, 0.7326], ["O", "4a", 0, 0.4895, 0.9117]], "relaxed_in": "r²SCAN", "starting_structure": "a calculated one from the Alexandria database"}, "ground_state": {"method": "r²SCAN", "program": "our DFT code", "energy_above_hull_meV_per_atom": 78, "magnetic_order": "none"}, "run_times": {"this_property": ["Our DFT code, r²SCAN single point with Bader charges (18 atoms, 225 k-points): 53 s on 4 vCPUs (AMD EPYC)."]}}